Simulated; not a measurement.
{"material": "amorphous Ti₇₂Al₁₇Bi₆Nb₅ oxide", "family": "optical oxide films and glasses", "design": {"base": "Ti", "second": "Al", "second_percent": 17, "third": "Nb", "third_percent": 5, "fourth": "Bi", "fourth_percent": 6}, "nominal_atomic_percent": {"Al": 5.84, "Bi": 2.06, "Nb": 1.72, "O": 65.64, "Ti": 24.74}, "method": "The learned potential PET-MAD-S 1.6 cooled 6 melts of about 102 atoms (starting temperature 3000 to 3300 K) at 65 to 72 K/ps, with its pressure corrected to DFT's, to 45% of their starting temperature, and then to 300 K in a few ps. r²SCAN+rVV10 then relaxed each glass's atoms and volume at 0 K. Springs kept the hot anions from pairing. So fast a quench leaves more disorder than a real glass has, and the composition may really crystallise or unmix. VASP then calculated the cells in r²SCAN+rVV10 at one k-point, without spin. A cell counts as relaxed if no force is over 0.15 eV/Å. A learned potential proposes how the ions follow a strain or a field, and directions in which it slides are pinned. That can leave one cell's modulus a fifth too high. The moduli are Voigt's averages, an upper bound. Neighbours are counted within 1.32 times the cation's usual distance to its three nearest anions, and their means are over the cations. The mean bond length averages each kind of bond's median. The formation energy is from the elements' crystals and molecules, whose runs had their own cutoff and k-meshes, with no correction. The electrons' responses are plain r²SCAN's. The spectrum is of independent electrons on a finer mesh, with the empty bands raised by HSE06's shift. Tauc's line is fitted where α is 30,000 to 200,000 per cm, and no gap is given where it ends well below the cells' lowest transitions. The index is at 633 nm, from ε∞ in a finite field, with that spectrum's dispersion.", "check_against_measurements": {"summary": "Against measurements on dense films and bulk glasses of oxides and oxynitrides, this method's mean error, and its root-mean-square error in a change, were: density 1% low and 5% (45 cases); Young's modulus 18% low and 21% (29 cases); index 1% high and 3% (34 cases); dielectric constant κ 3% low and 37% (76 cases); Tauc gap 13% low and 23% (31 cases, and 1 with no value). Over amorphous materials of all sorts, they were 1% high and 2% for 50 bond lengths, and 1% high and 13% for 53 coordination numbers. No formation energy or thermal conductivity was compared.", "properties": {"density": {"bar": "met", "least_change_taken_as_resolved": "12%"}, "Young's modulus": {"bar": "missed, with an error in a change of 21% (23% among films), against a bar of 11% and 64% for predicting no change", "least_change_taken_as_resolved": "26%"}, "refractive index": {"bar": "missed, with an error in a change of 4.1% among films, against a bar of 3.5% and 19% for predicting no change", "least_change_taken_as_resolved": "7%"}, "dielectric constant κ": {"bar": "missed, with an error in a change of 37% (45% among films), against a bar of 15% and 90% for predicting no change", "least_change_taken_as_resolved": "57%"}, "Tauc gap": {"bar": "missed, with an error in a change of 23%, against a bar of 9% and 39% for predicting no change", "least_change_taken_as_resolved": "26%"}, "mean bond length": {"bar": "missed, with an error in a change of 2.7% among films, against a bar of 2% and 22% for predicting no change", "least_change_taken_as_resolved": "4%"}, "mean coordination number": {"bar": "missed, with an error in a change of 13% (15% among films), against a bar of 10% and 69% for predicting no change", "least_change_taken_as_resolved": "17%"}}}, "density_g_per_cm3": {"mean": 4.348, "standard_error": 0.061, "cells": 6}, "youngs_modulus_gpa": {"mean": 130.271, "standard_error": 4.575, "cells": 6}, "refractive_index": {"mean": 2.326, "standard_error": 0.029, "cells": 4}, "static_dielectric_constant": {"mean": 26.861, "standard_error": 2.345, "cells": 4}, "tauc_gap_ev": {"mean": 3.939, "standard_error": 0.077, "cells": 4}, "mean_coordination": {"mean": 5.652, "standard_error": 0.039, "cells": 6}, "mean_bond_length_angstrom": {"mean": 1.968, "standard_error": 0.008, "cells": 6}, "formation_energy_ev_per_atom": {"mean": -3.158, "standard_error": 0.006, "cells": 6}, "reuss_lower_bound_on_youngs_modulus_gpa": 123.135, "neighbours": {"Al": {"O": {"number": 4.861, "median_distance_angstrom": 1.837}}, "Bi": {"O": {"number": 6.462, "median_distance_angstrom": 2.396}}, "Nb": {"O": {"number": 6.182, "median_distance_angstrom": 2.011}}, "O": {"Al": {"number": 0.436, "median_distance_angstrom": 1.837}, "Bi": {"number": 0.209, "median_distance_angstrom": 2.396}, "Nb": {"number": 0.17, "median_distance_angstrom": 2.011}, "Ti": {"number": 2.145, "median_distance_angstrom": 1.95}}, "Ti": {"O": {"number": 5.733, "median_distance_angstrom": 1.95}}}, "spectrum": {"note": "Near and below the gap it includes the defect states that so fast a quench leaves.", "photon_energy_ev": [2.9, 3.4, 3.9, 4.4, 4.9, 5.4, 5.9, 6.4, 6.9], "epsilon_2": [0.0, 0.0, 0.008, 0.764, 3.1, 5.577, 6.474, 6.29, 5.969]}, "notes_on_the_results": {"remarks": ["HSE06's highest filled and lowest empty levels at Γ, which may be a defect's, lie 4.04, 3.89, 4.01, 3.88 eV apart in the cells. It puts the six levels on each side of the gap 1.15 eV further apart, on average, than r²SCAN does.", "Tauc's line is fitted to the cells' mean r²SCAN spectrum of independent electrons, raised by that much, where α is 30,000 to 200,000 cm⁻¹. α first reaches 10,000 cm⁻¹ at 4.10 eV and 100,000 cm⁻¹ at 4.60 eV.", "The cells' own indices are 2.339, 2.359, 2.238, 2.367, and those cells' mean density is 4.357 g/cm³."]}, "run_times": ["melt and quench on the learned potential PET-MAD-S 1.6 (with VASP's single points, to correct its pressure), 6 runs (101 to 102 atoms): 6,031 to 10,051 s each on 4 vCPUs (AMD EPYC).", "r²SCAN+rVV10 relaxation in VASP, 6 runs (101 to 102 atoms): 561 to 8,015 s each on 16 vCPUs (AMD EPYC, Intel Xeon).", "r²SCAN response to a field in VASP, 4 runs (101 to 102 atoms): 1,543 to 3,106 s each on 16 vCPUs (AMD EPYC).", "r²SCAN+rVV10 force constants in VASP, 4 runs (101 to 102 atoms): 699 to 1,079 s each on 16 vCPUs (AMD EPYC).", "r²SCAN+rVV10 elastic constants in VASP, 6 runs (101 to 102 atoms): 1,179 to 5,909 s each on 16 vCPUs (AMD EPYC, Intel Xeon).", "HSE06 levels in VASP, 4 runs (101 to 102 atoms): 197 to 330 s each on 16 vCPUs (AMD EPYC, Intel Xeon).", "r²SCAN optical spectrum in VASP, 4 runs (101 to 102 atoms): 582 to 1,047 s each on 16 vCPUs (AMD EPYC, Intel Xeon).", "r²SCAN response to a field in VASP (again, by damped steps, as the Born charges had missed their sum rule) (101 atoms): 4,310 s on 16 vCPUs (AMD EPYC)."]}